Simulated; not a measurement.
{"formula": "Sc5MgAg6", "space_group": "Immm", "property": "Bader charges", "method": {"name": "r²SCAN, with Bader's analysis of the density", "program": "our DFT code", "known_error": "In our tests on over 100 crystals, our DFT code's and VASP's mean charges of an element differed by 0.01 e in the median, and by about 0.3 e at most, in perchlorates, where our DFT code's match a calculation with all the electrons."}, "notes": ["A Bader charge is not an oxidation state: in a salt it's usually smaller, and in an alloy it also counts how the atoms share the space.", "Our own script averages the atoms' charges, and gives any maximum of the density on a bond between two like atoms of a non-metal or metalloid to those atoms.", "Electrons between the atoms, as in an electride, count as an atom's unless the density has a maximum there."], "structure": {"cell": {"a": 4.802, "b": 6.807, "c": 14.423}, "sites": [["Sc", "2a", 0, 0, 0], ["Sc", "4i", 0, 0, 0.3344], ["Sc", "4j", 0.5, 0, 0.1681], ["Mg", "2d", 0.5, 0, 0.5], ["Ag", "4h", 0, 0.2537, 0.5], ["Ag", "8l", 0, 0.2468, 0.1671]], "relaxed_in": "r²SCAN", "starting_structure": "a calculated one from the Alexandria database"}, "values": {"mean_charges_e": {"Sc": 1.55, "Mg": 1.52, "Ag": -1.54}, "mean_basin_volumes_Å3": {"Sc": 12.0, "Mg": 6.8, "Ag": 28.1}}, "ground_state": {"method": "r²SCAN", "program": "our DFT code", "energy_above_hull_meV_per_atom": 9, "magnetic_order": "none"}, "run_times": {"this_property": ["Our DFT code, r²SCAN single point with Bader charges (12 atoms, 432 k-points): 13 s on 16 vCPUs (AMD EPYC)."]}}